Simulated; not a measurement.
{"formula": "Mg6ZnFeO8", "space_group": "Cmmm", "property": "band gap and magnetic moments under pressure", "method": {"name": "r²SCAN+U (U = 2.5 eV on Fe), from cells of slightly less and more volume with the shape and atoms relaxed, at 0 K", "program": "dft", "known_error": "In our tests of r²SCAN on nine mostly stiff crystals without moments, the gap's dE/d ln V was on average 1.0 eV from the measured one and its dE/dP 7 meV per GPa, though a soft crystal's error per GPa can be many times that, and those tests say nothing of a magnet's slopes."}, "notes": ["The remaining notes are on the crystal's structure and ground state.", "In our tests on oxides, the gap in r²SCAN with a U missed measured ones by 0.5 eV on average, and was about as often too wide as too narrow.", "r²SCAN+U can choose the wrong magnetic order, or give one to a crystal that really has none.", "With a U, an order of the d orbitals can distort a crystal far more than it really does."], "caution": "The crystal's structure or ground state is in some doubt; see the notes after the results.", "values": {"gap_slope_with_pressure_meV_per_GPa": 32.7, "gap_slope_with_log_volume_eV": -5.62, "least_direct_gap_slope_with_log_volume_eV": null, "log_moment_slope_with_log_volume": 0.08, "hydrostatic_bulk_modulus_GPa": 172}, "structure": {"cell": {"a": 5.967, "b": 5.992, "c": 8.492}, "sites": [["Mg", "2a", 0, 0, 0], ["Mg", "2d", 0, 0, 0.5], ["Mg", "8m", 0.25, 0.25, 0.2483], ["Zn", "2b", 0.5, 0, 0], ["Fe", "2c", 0.5, 0, 0.5], ["O", "4e", 0.25, 0.25, 0], ["O", "4f", 0.25, 0.25, 0.5], ["O", "4k", 0, 0, 0.2505], ["O", "4l", 0, 0.5, 0.2463]], "relaxed_in": "r²SCAN+U (U = 2.5 eV on Fe)", "starting_structure": "a calculated one from the Materials Project"}, "ground_state": {"method": "r²SCAN+U", "program": "dft", "energy_above_hull_meV_per_atom": 20, "band_gap_eV": 2.53, "magnetic_order": "antiferromagnetic"}, "notes_on_the_results": {"notes": ["With 2% less and more volume (steps of 0.02 in ln V), and the shape and atoms relaxed, in the same magnetic order, the pressure changes by +3.57 and −3.29 GPa, which is a bulk modulus of 172 GPa. Each 1% of volume changes a by 0.33%, b by 0.33% and c by 0.35%.", "The r²SCAN+U gap changes by +115 meV when squeezed and by −110 meV when stretched, so dE/d ln V is −5.62 eV and dE/dP is 32.7 meV per GPa.", "The least direct gap is given no slope, since the cell folds the bands of a smaller one.", "The integral of the spin density's size, which is 0.24 μB per atom, changes by −0.16% when squeezed and by +0.15% when stretched, so d ln m/d ln V is 0.08.", "The remaining notes are on the crystal's structure and ground state.", "The crystal's structure is within 0.1 Å of space group P4/mmm.", "The crystal's relaxation began in space group P4/mmm with 16 atoms in the primitive cell, and didn't keep that symmetry.", "The lowest calculated mixture of competing phases rests on the fitted energy of Fe, with which that metal's compounds are usually off by 0.1 eV for each of its atoms, and seldom by over 0.3. Alloys and other metal-rich compounds of Fe are left out in r²SCAN+U, and one of them might lower the mixture."]}, "run_times": {"this_property": ["r²SCAN+U relaxation in a fixed cell, 6 runs (32 atoms, 150 k-points, spin-polarised): from 23 s (1 step) to 32 s (3 steps) on 16 vCPUs (AMD EPYC), summing to 2.6 min.", "r²SCAN+U single point with band energies, 3 runs (32 atoms, 150 k-points, bands at 47 k-points, spin-polarised): 19 to 22 s each on 16 vCPUs (AMD EPYC), summing to 63 s.", "Together these used 59 vCPU-minutes."]}}